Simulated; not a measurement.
{"fragment": "SiH3OC(CH3)(CHC(CH3)(O))", "formula": "SiC5H10O2", "face": "NiSi₂(111)", "about": "Part of a network of reactions for the thermal atomic layer deposition of NiSi2 on itself. The slab was cut from the crystal at rev-vdW-DF2's lattice (a = 5.437 Å), and is 10.9 Å thick, with its lowest 50% of atoms held and Si outermost. In rev-vdW-DF2 it had the lowest surface energy of 18 endings of 9 low-index faces that aren't polar, each in its smallest cell, at chemical potentials midway between those of the film's equilibria with its two neighbouring solids. In rev-vdW-DF2's tests of this slab with Cl, CO and an adatom, a finer k-mesh than the energies' moved an energy of adsorption by up to 0.02 eV (2.5%), a wider cell (where the site was the same) by 0.009 eV (1.1%), and more held layers by 0.01 eV (1.2%), where the percentages are of those energies' mean size.", "method": "Plane-wave PAW DFT. rev-vdW-DF2 made the structures and vibrations, from starts that learned potentials proposed, and r²SCAN+rVV10, optB88-vdW and RPBE are single points on those structures. optB88-vdW is close kin to rev-vdW-DF2, so their agreement shows little, and RPBE has no dispersion, so it binds large fragments too weakly. A star marks what is adsorbed. Each fragment is alone in its cell on a clean face, where a film that grows is crowded and rough. Energies are electronic, with no zero-point energy unless they say so. The slab is Ni36Si72, with its lowest 54 atoms held, in a cell of 1.15 nm² by 30 Å, with a dipole correction. Its k-mesh is 2×2 shifted for structures and 3×3 shifted for energies, which are extrapolated from a Gaussian smearing of 0.2 eV. Each energy had a search for lower electronic states. rev-vdW-DF2's also tested for a magnet, and the other methods have spin only where it found one. Free molecules and solids were relaxed in rev-vdW-DF2 too, in cells and meshes of their own, and each method has one cutoff for them and the slab. Atoms count as bonded within 1.22 times the sum of their covalent radii plus 0.1 Å, and hollows of different stacking aren't told apart. Wavenumbers are with the slab held still, so by the reduced mass the stretch of a bond to one of its atoms is too low, by up to about half where that atom is much the lighter.", "search": "The learned potential PET-MAD relaxed 112 starts, which were made by bringing the free molecule down onto the face, so a form that lies behind a barrier isn't among them. It then tried 96 changes to the lowest. Another learned potential relaxed 144 more starts. DFT relaxed 5 of the proposed structures.", "known_errors": ["Against 9 binding energies of H, O and small molecules on Ru, Rh and Ir, derived from measurements, the mean absolute error was 0.33 eV (29% of the mean size) in rev-vdW-DF2, 0.49 (43%) in r²SCAN+rVV10, 0.33 (29%) in optB88-vdW and 0.29 (25%) in RPBE. In rev-vdW-DF2, all of them were too strong. RPBE's error is mostly that of NH₃ and two alkanes, which it binds too weakly or not at all. In rev-vdW-DF2, 7 differences between them of over 0.2 eV (0.61 on average) were 25% off, and 100% had the right sign. So rev-vdW-DF2 missed our pass mark (0.2 eV and 25%, with differences under 50% off and 85% right in sign). Trends between faces are barely tested. No measured case had a halogen, a precursor or a large ligand, or was on Mo or a compound.", "A random 75 early fragments were searched again, about three times as hard and from another seed. In rev-vdW-DF2 that found a state over 0.1 eV lower (3% of a mean formation energy) in 6 of them, by at most 0.8 eV. The larger ones among them had had about 50 to 65 starts on PET-MAD, where later ones have 112."], "adsorption_energy_eV": {"reaction": "SiH3OC(CH3)(CHC(CH3)(O))(g) → SiH3OC(CH3)(CHC(CH3)(O))*", "rev-vdW-DF2": -1.76, "r²SCAN+rVV10": -1.96, "optB88-vdW": -1.92, "RPBE": -0.32, "range": "1.64 eV, 110% of their mean size (0.20 eV without RPBE)", "signs": "agree"}, "formation_energy_eV": {"reaction": "5 CH4(g) + 2 H2O(g) + SiH4(g) → SiH3OC(CH3)(CHC(CH3)(O))* + 9 H2(g)", "rev-vdW-DF2": 3.39, "r²SCAN+rVV10": 3.87, "optB88-vdW": 3.08, "RPBE": 5.89, "range": "2.81 eV, 69% of their mean size (0.79 eV without RPBE)", "signs": "agree"}, "desorption": {"about": "Whole, by detailed balance with an ideal gas, assuming that every collision sticks with no barrier, on 15 sites a nm². It may react sooner. The adsorbate's atoms vibrate harmonically on a rigid slab, with imaginary modes and those under 50 cm⁻¹ raised to that, which understates the entropy of what is loosely bound.", "°C": [200, 300, 400], "rev-vdW-DF2_zero_point_change_on_adsorbing_eV": -0.0, "free_energy_of_adsorption_at_10_Pa_eV": {"rev-vdW-DF2": [-0.29, 0.01, 0.31], "r²SCAN+rVV10": [-0.5, -0.19, 0.11], "optB88-vdW": [-0.45, -0.15, 0.15]}, "log10_rate_constant_per_s": {"rev-vdW-DF2": [0.8, 3.9, 6.1], "r²SCAN+rVV10": [-1.4, 2.1, 4.6], "optB88-vdW": [-1.0, 2.5, 4.9], "range": [2.2, 1.8, 1.5]}, "unbound_at_this_structure_or_too_weakly_bound_for_a_rate_in": ["RPBE"]}, "in_rev-vdW-DF2": {"bonded": "O to 1 Si; C to 1 Si", "bonds_to_the_slab_Å": {"O6–Si(s)": [1.7], "C9–Si(s)": [1.99]}, "own_bonds_Å": {"C1–C5": 1.49, "C5–O6": 1.38, "C5–C7": 1.35, "C7–C9": 1.5, "C9–C10": 1.53, "C9–O14": 1.45, "O14–Si15": 1.66, "Si15–H16": 1.5, "Si15–H17": 1.49, "Si15–H18": 1.49}, "bader_charge_e": -1.34, "bader_charges_e": {"C1": 0.03, "C5": 0.49, "O6": -1.35, "C7": -0.04, "C9": -0.05, "C10": 0.0, "O14": -1.35, "Si15": 2.8}, "work_function_eV": {"clean": 4.74, "with_it": 4.35}, "largest_move_of_a_slab_atom_Å": 0.12, "wavenumbers_cm-1": "39 58 74 88 135 145 149 176 193 207 233 248 288 304 348 407 501 514 561 618 678 706 725 788 860 915 924 929 939 970 1008 1014 1044 1058 1141 1153 1283 1344 1354 1409 1422 1426 1431 1594 2133 2148 2182 2908 2920 2969 2983 3027 3035 3071", "poses_and_their_eV_above_it_on_the_structures_mesh": [["O to 1 Si; C to 1 Si", 0.0], ["O to 1 Si; C to 1 Si", 0.04], ["O to 1 Si; C to 1 Si", 0.18], ["O to 1 Si; C to 1 Si", 0.33], ["O to 1 Si", 0.67]], "structure_Å": "C1 0.00 0.00 3.12; H2 0.18 -0.81 3.84; H3 -0.75 -0.37 2.40; H4 -0.40 0.87 3.65; C5 1.27 0.32 2.41; O6 1.80 -0.76 1.74; C7 1.87 1.54 2.47; H8 1.31 2.31 3.02; C9 3.23 2.01 2.03; C10 4.33 1.14 2.64; H11 5.33 1.44 2.28; H12 4.30 1.23 3.74; H13 4.16 0.09 2.39; O14 3.35 3.39 2.42; Si15 4.39 4.11 3.49; H16 4.13 3.67 4.89; H17 5.83 3.84 3.17; H18 4.11 5.57 3.35; Si(s) 1.63 -1.08 0.08; Si(s) 3.47 2.13 0.06"}, "run_times": ["a search for a fragment's poses with the learned potential PET-MAD (126 atoms): 1,459 s on 16 vCPUs (AMD EPYC).", "relaxations with a learned potential, and not DFT (126 atoms): 39 s on one shared H100.", "rev-vdW-DF2 relaxation of a slab, 6 runs (108 to 126 atoms): 33 to 815 s each on 16 vCPUs (AMD EPYC, Intel Xeon).", "rev-vdW-DF2 single point on a slab, with a search for lower electronic states, 3 runs (108 to 126 atoms): 26 to 444 s each on 16 vCPUs (AMD EPYC).", "r²SCAN+rVV10 single point on a slab, with a search for lower electronic states, 2 runs (108 to 126 atoms): 154 to 243 s each on 16 vCPUs (AMD EPYC).", "optB88-vdW single point on a slab, with a search for lower electronic states, 2 runs (108 to 126 atoms): 47 to 78 s each on 16 vCPUs (AMD EPYC).", "RPBE single point on a slab, with a search for lower electronic states, 2 runs (108 to 126 atoms): 34 to 51 s each on 16 vCPUs (AMD EPYC).", "rev-vdW-DF2 force constants of an adsorbate by finite differences in the DFT code, 3 runs (126 atoms): 634 to 1,942 s each on 16 vCPUs (AMD EPYC, Intel Xeon)."]}